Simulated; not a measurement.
{"formula": "Sc3In2", "space_group": "R-3m", "property": "orbital make-up of the electronic states", "method": {"name": "r²SCAN, with Löwdin's projections of the states", "program": "our DFT code", "known_error": "In our tests on 61 crystals, our DFT code and VASP agreed within 0.05 eV on a centre and 1 point on a share nine times in ten, but another choice of orbitals often changes a share by 10 to 60% of itself, and typically moves a centre by 0.1 eV, or by 0.3 for an early metal's d and 0.7 for a metal's p."}, "notes": ["Our DFT code projects the states on free atoms' orbitals, made orthogonal by Löwdin's method, and our own script averages over energy, so counts and shares are approximate.", "A shell's centre is the mean energy of the middle 80% of its filled states, over all its element's atoms, and its marks are the means around their 10% and 90% points. Its count includes its share of the bonds, so a formally empty shell has one too.", "Energies are from the Fermi level, and states are counted down to −17 eV. A shell may have gaps between its marks, so its centre is a mean and needn't be a level. Weight in a distant band can pull a mark far out, and the centre too.", "Densities of states are of both spins, and are converged to about 5%, except beside narrow peaks and in dips. Those at the Fermi level are averaged over about 0.1 eV, so beside a steep edge they take in its tail.", "The rest of the states lies in shells that aren't named, such as most elements' outer s, or in no orbital, as between the atoms. Most metals' empty p shells aren't projected on, so their neighbours' counts and shares take in part of that weight.", "The d shell of Sc is wide enough to take in part of the neighbours' states, so its weight in the filled states and at the Fermi level can be too high.", "These states are calculated without spin–orbit coupling, which would split In 5p."], "values": {"filled_shells": {"Sc 3d": {"electrons_per_atom": 1.8, "centre_eV": -1.31, "lower_mark_eV": -4.2, "upper_mark_eV": -0.2}, "In 5s": {"electrons_per_atom": 1.2, "centre_eV": -5.87, "lower_mark_eV": -7.6, "upper_mark_eV": -2.7}, "In 5p": {"electrons_per_atom": 2.6, "centre_eV": -2.26, "lower_mark_eV": -5.3, "upper_mark_eV": -0.7}}, "states_at_the_fermi_level_per_eV_per_atom": 0.86, "mean_states_per_eV_per_atom_in_ranges_from_the_fermi_level": {"−1.5 to 0 eV": 0.77, "−0.3 to 0 eV": 0.6, "0 to 0.3 eV": 0.83, "0 to 1.5 eV": 1.11}, "shares_at_the_fermi_level_percent": {"Sc 3d": 80, "In 5p": 11, "In 5s": 1, "the rest": 8}, "states_at_the_fermi_level_per_eV_per_atom_of_its_element": {"Sc 3d": 1.15, "In 5s": 0.013, "In 5p": 0.24}}, "structure": {"cell": {"a": 4.935, "c": 16.292}, "sites": [["Sc", "3a", 0, 0, 0], ["Sc", "6c", 0, 0, 0.2075], ["In", "6c", 0, 0, 0.4087]], "relaxed_in": "r²SCAN", "starting_structure": "a calculated one from the Alexandria database"}, "ground_state": {"method": "r²SCAN", "program": "our DFT code", "energy_above_hull_meV_per_atom": 48, "magnetic_order": "none"}, "notes_on_the_results": {"notes": ["Within 1.5 eV of the Fermi level the density of states, per eV and atom and averaged over about 0.1 eV, is highest (2.00) at +1.30 eV. Within 1.5 eV of the Fermi level it is lowest (0.43) at −0.25 eV.", "The remaining notes are on the crystal's structure and ground state.", "Another structure of this formula, one built by analogy with a form of Sc₃Ga₂, in space group I4/mcm, lies 19 meV per atom below the crystal."]}, "run_times": {"this_property": ["Our DFT code, r²SCAN single point with density of states (5 atoms, 9×9×9 k-mesh, 16×16×16 k-mesh for the density of states): 12 s on 16 vCPUs (AMD EPYC)."]}}